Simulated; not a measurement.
{"formula": "C14H13N3O8", "space_group": "P-1", "property": "Bader charges", "method": {"name": "r²SCAN+rVV10, with Bader's analysis of the density", "program": "our DFT code", "known_error": "In our tests on over 100 crystals, our DFT code's and VASP's mean charges of an element differed by 0.01 e in the median, and by about 0.3 e at most, in perchlorates, where our DFT code's match a calculation with all the electrons."}, "notes": ["Sites are numbered by element in the order of the structure's list, and are given only where an element's atoms differ by 0.05 e or more.", "A Bader charge is not an oxidation state: in a salt it's usually smaller, and in an alloy it also counts how the atoms share the space.", "Our own script averages the atoms' charges, and gives any maximum of the density on a bond between two like atoms of a non-metal or metalloid to those atoms."], "caution": "The crystal's structure or ground state is in some doubt; see the notes after the results.", "values": {"mean_charges_e": {"C": 0.34, "H": 0.38, "O": -1.05, "N": -0.45}, "charges_of_unlike_sites_e": {"C1": 0.03, "C2": 0.61, "C3": 0.29, "C4": 0.57, "C5": 0.02, "C6": -0.01, "C7": 0.03, "C8": 0.54, "C9": 0.03, "C10": -0.01, "C11": 0.66, "C12": 0.62, "C13": 0.0, "C14": 1.45, "H1": 0.09, "H2": 0.13, "H3": 0.08, "H4": 0.66, "H5": 0.09, "H6": 0.63, "H7": 0.65, "H8": 0.12, "H9": 0.62, "H10": 0.09, "H11": 0.62, "H12": 0.5, "H13": 0.64, "O1": -1.24, "O2": -1.22, "O3": -1.26, "O4": -0.48, "O5": -1.19, "O6": -0.57, "O7": -1.21, "O8": -1.21, "N1": 0.31, "N2": -0.82, "N3": -0.86}, "mean_basin_volumes_Å3": {"C": 8.9, "H": 3.7, "O": 15.9, "N": 10.5}}, "structure": {"cell": {"a": 6.664, "b": 7.973, "c": 13.224, "alpha": 75.32, "beta": 89.46, "gamma": 78.51}, "sites": [["C", "2i", 0.023, 0.0067, 0.1681], ["C", "2i", 0.04, 0.4523, 0.33], ["C", "2i", 0.0459, 0.0615, 0.7337], ["C", "2i", 0.0398, 0.5446, 0.7682], ["C", "2i", 0.0532, 0.9455, 0.3574], ["C", "2i", 0.057, 0.5245, 0.1426], ["C", "2i", 0.1951, 0.0823, 0.1583], ["C", "2i", 0.219, 0.5178, 0.3356], ["C", "2i", 0.2229, 0.0217, 0.3492], ["C", "2i", 0.2354, 0.5893, 0.1487], ["C", "2i", 0.2679, 0.1489, 0.0556], ["C", "2i", 0.2955, 0.0907, 0.2509], ["C", "2i", 0.3175, 0.5864, 0.2464], ["C", "2i", 0.3232, 0.6542, 0.0474], ["H", "2i", -0.0055, 0.526, 0.0674], ["H", "2i", 0.0027, 0.1108, 0.567], ["H", "2i", 0.058, 0.9985, 0.9011], ["H", "2i", 0.1654, 0.669, 0.5889], ["H", "2i", 0.1849, 0.1409, 0.9868], ["H", "2i", 0.2024, 0.484, 0.4846], ["H", "2i", 0.2349, 0.623, 0.8416], ["H", "2i", 0.3041, 0.0262, 0.4187], ["H", "2i", 0.4022, 0.7708, 0.6388], ["H", "2i", 0.4549, 0.6348, 0.2564], ["H", "2i", 0.4638, 0.6833, 0.5487], ["H", "2i", 0.4386, 0.2631, 0.8878], ["H", "2i", 0.49, 0.2037, 0.1698], ["O", "2i", 0.0451, 0.6126, 0.58], ["O", "2i", 0.2103, 0.6115, 0.7706], ["O", "2i", 0.2447, 0.6473, 0.9645], ["O", "2i", 0.2779, 0.2112, 0.6397], ["O", "2i", 0.3016, 0.5094, 0.431], ["O", "2i", 0.3026, 0.1485, 0.8091], ["O", "2i", 0.3543, 0.765, 0.571], ["O", "2i", 0.4589, 0.1646, 0.2461], ["N", "2i", 0.2185, 0.1459, 0.7261], ["N", "2i", 0.4299, 0.2156, 0.0481], ["N", "2i", 0.4942, 0.7249, 0.046]], "relaxed_in": "r²SCAN+rVV10", "starting_structure": "a measured one from the Crystallography Open Database"}, "ground_state": {"method": "r²SCAN+rVV10", "program": "our DFT code", "energy_above_hull_meV_per_atom": 308, "magnetic_order": "none"}, "notes_on_the_results": {"notes": ["The remaining notes are on the crystal's structure and ground state.", "Its volume ends 5% smaller than in the measured structure from which it began. The calculation leaves out thermal and zero-point expansion.", "In our tests on crystals of molecules, so narrow a gap in r²SCAN+rVV10 was typically 25 to 40% narrower than HSE06's, which may itself be too narrow."]}, "run_times": {"this_property": ["Our DFT code, r²SCAN+rVV10 single point with Bader charges (76 atoms, 72 k-points): 60 s on 16 vCPUs (Intel Xeon)."]}}